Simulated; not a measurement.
{"series": "A molecule breaks one of a surface atom's bonds (the etchant: H₂O; the proton's relay: none; the surface: Si(110), with one H on each top Si atom; the site: 1; the atom's end groups: (OH); the atom's bonds to the solid: 3; the kind of bond: one to the solid)", "what_changes": "the bond", "about": "These values are gathered from the members' own records, and the series may have further members that aren't given here. A pair of members is compared in the methods that have both. The methods disagree on it if two put it in opposite orders, each by more than any stated margin, and it's otherwise too close to tell if one is within that margin. Signs are counted likewise. A percentage is null where the mean size is within the margin. Agreement between methods doesn't show that they're right.", "quantities": [{"quantity": "the barrier from the lowest earlier minimum on the surface to the saddle, in eV", "methods_and_checks": ["Plane-wave PAW DFT on slabs in VASP 6.6.1, with no zero-point terms. A learned potential proposed the structures, r²SCAN+rVV10 converged them, and any other method is a single point on those. Where 17 saddles from the same search were set against experiments, mostly for small molecules on silicon and metals, r²SCAN+rVV10's energy from the gas was off by 0.38 eV on average (70% of their mean size), and too low in 16. Against seven measured activation energies of eliminations from silanes, halodisilanes and germanes in the gas, r²SCAN+rVV10 with zero-point terms was off by 0.18 eV on average (8%), and missed our mark on the changes between like reactions (0.28 eV off, or about 100% of their mean size). On those molecules ωB97M-V (7%) and CCSD(T) (5%) met our marks. The highest step of one atom's removal didn't predict the measured activation energies of eight whole etches of Si and SiO₂, and missed our mark. Three of those, all by halogens or their atoms, had a stage for which no path to a stable product was found, and the other five were off by 0.8 eV on average (about 80%). These checks, and any counts of repeated searches, are from calculations in our DFT code, another code. The quickest 26 of 28 steps that were searched afresh in both codes had the same sort of outcome, though in one a search found only a part of the path. Their r²SCAN+rVV10 barriers and other energies differed by a mean 0.018 eV (under 2%), and by at most 0.05 eV but for two reaction energies (0.13 and 0.28 eV), whose searches probably found different products. The other 2 weren't compared. RPBE has no dispersion term, so can put a state that dispersion binds, as it does a large adsorbed molecule, far too high. The methods' agreement is therefore also counted without it. A value “on a cluster” is a hybrid's on the slab, corrected to the named method on a cluster that is cut from it, and so isn't independent of that hybrid's."], "members": [{"member": "to *Si (a back bond)", "r²SCAN+rVV10": 1.47, "CCSD(T) on a cluster": 1.59, "HSE06-D3(BJ)": 1.48, "rev-vdW-DF2": 1.44, "RPBE": 1.63, "ωB97M-V on a cluster": 1.47}, {"member": "to *SiH (a chain bond)", "r²SCAN+rVV10": 2.14, "CCSD(T) on a cluster": 2.47, "HSE06-D3(BJ)": 2.33, "rev-vdW-DF2": 2.05, "RPBE": 2.3, "ωB97M-V on a cluster": 2.39}], "agreement": {"margin": 0.03, "all methods but CCSD(T) on a cluster and RPBE and ωB97M-V on a cluster": {"on_each_member's_sign": {"agree": 2, "disagree": 0}, "on_each_pair's_order": {"agree": 1, "disagree": 0}}, "all methods": {"on_each_member's_sign": {"agree": 2, "disagree": 0}, "on_each_pair's_order": {"agree": 1, "disagree": 0}}, "HSE06-D3(BJ) against r²SCAN+rVV10": {"on_each_member's_sign": {"agree": 2, "disagree": 0}, "on_each_pair's_order": {"agree": 1, "disagree": 0}, "mean_difference": 0.1, "mean_absolute_difference_as_percent_of_the_mean_size": 5.5, "mean_absolute_difference_in_changes_between_members_as_percent_of_their_mean_size": 26.9}, "rev-vdW-DF2 against r²SCAN+rVV10": {"on_each_member's_sign": {"agree": 2, "disagree": 0}, "on_each_pair's_order": {"agree": 1, "disagree": 0}, "mean_difference": -0.06, "mean_absolute_difference_as_percent_of_the_mean_size": 3.3, "mean_absolute_difference_in_changes_between_members_as_percent_of_their_mean_size": 9.0}, "CCSD(T) on a cluster against r²SCAN+rVV10": {"on_each_member's_sign": {"agree": 2, "disagree": 0}, "on_each_pair's_order": {"agree": 1, "disagree": 0}, "mean_difference": 0.225, "mean_absolute_difference_as_percent_of_the_mean_size": 12.5, "mean_absolute_difference_in_changes_between_members_as_percent_of_their_mean_size": 31.3}, "RPBE against r²SCAN+rVV10": {"on_each_member's_sign": {"agree": 2, "disagree": 0}, "on_each_pair's_order": {"agree": 1, "disagree": 0}, "mean_difference": 0.16, "mean_absolute_difference_as_percent_of_the_mean_size": 8.9, "mean_absolute_difference_in_changes_between_members_as_percent_of_their_mean_size": 0.0}, "ωB97M-V on a cluster against r²SCAN+rVV10": {"on_each_member's_sign": {"agree": 2, "disagree": 0}, "on_each_pair's_order": {"agree": 1, "disagree": 0}, "mean_difference": 0.125, "mean_absolute_difference_as_percent_of_the_mean_size": 6.9, "mean_absolute_difference_in_changes_between_members_as_percent_of_their_mean_size": 37.3}}}, {"quantity": "the largest rise on the whole way from the reactants to the products, any desorption included, in eV", "methods_and_checks": ["Plane-wave PAW DFT on slabs in VASP 6.6.1, with no zero-point terms. A learned potential proposed the structures, r²SCAN+rVV10 converged them, and any other method is a single point on those. Where 17 saddles from the same search were set against experiments, mostly for small molecules on silicon and metals, r²SCAN+rVV10's energy from the gas was off by 0.38 eV on average (70% of their mean size), and too low in 16. Against seven measured activation energies of eliminations from silanes, halodisilanes and germanes in the gas, r²SCAN+rVV10 with zero-point terms was off by 0.18 eV on average (8%), and missed our mark on the changes between like reactions (0.28 eV off, or about 100% of their mean size). On those molecules ωB97M-V (7%) and CCSD(T) (5%) met our marks. The highest step of one atom's removal didn't predict the measured activation energies of eight whole etches of Si and SiO₂, and missed our mark. Three of those, all by halogens or their atoms, had a stage for which no path to a stable product was found, and the other five were off by 0.8 eV on average (about 80%). These checks, and any counts of repeated searches, are from calculations in our DFT code, another code. The quickest 26 of 28 steps that were searched afresh in both codes had the same sort of outcome, though in one a search found only a part of the path. Their r²SCAN+rVV10 barriers and other energies differed by a mean 0.018 eV (under 2%), and by at most 0.05 eV but for two reaction energies (0.13 and 0.28 eV), whose searches probably found different products. The other 2 weren't compared. RPBE has no dispersion term, so can put a state that dispersion binds, as it does a large adsorbed molecule, far too high. The methods' agreement is therefore also counted without it. A value “on a cluster” is a hybrid's on the slab, corrected to the named method on a cluster that is cut from it, and so isn't independent of that hybrid's."], "members": [{"member": "to *Si (a back bond)", "r²SCAN+rVV10": 1.47, "CCSD(T) on a cluster": 1.59, "HSE06-D3(BJ)": 1.48, "rev-vdW-DF2": 1.44, "RPBE": 1.63, "ωB97M-V on a cluster": 1.47}, {"member": "to *SiH (a chain bond)", "r²SCAN+rVV10": 2.14, "CCSD(T) on a cluster": 2.47, "HSE06-D3(BJ)": 2.33, "rev-vdW-DF2": 2.05, "RPBE": 2.3, "ωB97M-V on a cluster": 2.39}], "agreement": {"margin": 0.03, "all methods but CCSD(T) on a cluster and RPBE and ωB97M-V on a cluster": {"on_each_member's_sign": {"agree": 2, "disagree": 0}, "on_each_pair's_order": {"agree": 1, "disagree": 0}}, "all methods": {"on_each_member's_sign": {"agree": 2, "disagree": 0}, "on_each_pair's_order": {"agree": 1, "disagree": 0}}, "HSE06-D3(BJ) against r²SCAN+rVV10": {"on_each_member's_sign": {"agree": 2, "disagree": 0}, "on_each_pair's_order": {"agree": 1, "disagree": 0}, "mean_difference": 0.1, "mean_absolute_difference_as_percent_of_the_mean_size": 5.5, "mean_absolute_difference_in_changes_between_members_as_percent_of_their_mean_size": 26.9}, "rev-vdW-DF2 against r²SCAN+rVV10": {"on_each_member's_sign": {"agree": 2, "disagree": 0}, "on_each_pair's_order": {"agree": 1, "disagree": 0}, "mean_difference": -0.06, "mean_absolute_difference_as_percent_of_the_mean_size": 3.3, "mean_absolute_difference_in_changes_between_members_as_percent_of_their_mean_size": 9.0}, "CCSD(T) on a cluster against r²SCAN+rVV10": {"on_each_member's_sign": {"agree": 2, "disagree": 0}, "on_each_pair's_order": {"agree": 1, "disagree": 0}, "mean_difference": 0.225, "mean_absolute_difference_as_percent_of_the_mean_size": 12.5, "mean_absolute_difference_in_changes_between_members_as_percent_of_their_mean_size": 31.3}, "RPBE against r²SCAN+rVV10": {"on_each_member's_sign": {"agree": 2, "disagree": 0}, "on_each_pair's_order": {"agree": 1, "disagree": 0}, "mean_difference": 0.16, "mean_absolute_difference_as_percent_of_the_mean_size": 8.9, "mean_absolute_difference_in_changes_between_members_as_percent_of_their_mean_size": 0.0}, "ωB97M-V on a cluster against r²SCAN+rVV10": {"on_each_member's_sign": {"agree": 2, "disagree": 0}, "on_each_pair's_order": {"agree": 1, "disagree": 0}, "mean_difference": 0.125, "mean_absolute_difference_as_percent_of_the_mean_size": 6.9, "mean_absolute_difference_in_changes_between_members_as_percent_of_their_mean_size": 37.3}}}, {"quantity": "the saddle's energy from the gas, in eV", "methods_and_checks": ["Plane-wave PAW DFT on slabs in VASP 6.6.1, with no zero-point terms. A learned potential proposed the structures, r²SCAN+rVV10 converged them, and any other method is a single point on those. Where 17 saddles from the same search were set against experiments, mostly for small molecules on silicon and metals, r²SCAN+rVV10's energy from the gas was off by 0.38 eV on average (70% of their mean size), and too low in 16. Against seven measured activation energies of eliminations from silanes, halodisilanes and germanes in the gas, r²SCAN+rVV10 with zero-point terms was off by 0.18 eV on average (8%), and missed our mark on the changes between like reactions (0.28 eV off, or about 100% of their mean size). On those molecules ωB97M-V (7%) and CCSD(T) (5%) met our marks. The highest step of one atom's removal didn't predict the measured activation energies of eight whole etches of Si and SiO₂, and missed our mark. Three of those, all by halogens or their atoms, had a stage for which no path to a stable product was found, and the other five were off by 0.8 eV on average (about 80%). These checks, and any counts of repeated searches, are from calculations in our DFT code, another code. The quickest 26 of 28 steps that were searched afresh in both codes had the same sort of outcome, though in one a search found only a part of the path. Their r²SCAN+rVV10 barriers and other energies differed by a mean 0.018 eV (under 2%), and by at most 0.05 eV but for two reaction energies (0.13 and 0.28 eV), whose searches probably found different products. The other 2 weren't compared. RPBE has no dispersion term, so can put a state that dispersion binds, as it does a large adsorbed molecule, far too high. The methods' agreement is therefore also counted without it. A value “on a cluster” is a hybrid's on the slab, corrected to the named method on a cluster that is cut from it, and so isn't independent of that hybrid's."], "members": [{"member": "to *Si (a back bond)", "r²SCAN+rVV10": 1.07, "CCSD(T) on a cluster": 1.26, "HSE06-D3(BJ)": 1.11, "rev-vdW-DF2": 1.06, "RPBE": 1.48, "ωB97M-V on a cluster": 1.13}, {"member": "to *SiH (a chain bond)", "r²SCAN+rVV10": 1.76, "CCSD(T) on a cluster": 2.16, "HSE06-D3(BJ)": 1.98, "rev-vdW-DF2": 1.71, "RPBE": 2.19, "ωB97M-V on a cluster": 2.06}], "agreement": {"margin": 0.03, "all methods but CCSD(T) on a cluster and RPBE and ωB97M-V on a cluster": {"on_each_member's_sign": {"agree": 2, "disagree": 0}, "on_each_pair's_order": {"agree": 1, "disagree": 0}}, "all methods": {"on_each_member's_sign": {"agree": 2, "disagree": 0}, "on_each_pair's_order": {"agree": 1, "disagree": 0}}, "HSE06-D3(BJ) against r²SCAN+rVV10": {"on_each_member's_sign": {"agree": 2, "disagree": 0}, "on_each_pair's_order": {"agree": 1, "disagree": 0}, "mean_difference": 0.13, "mean_absolute_difference_as_percent_of_the_mean_size": 9.2, "mean_absolute_difference_in_changes_between_members_as_percent_of_their_mean_size": 26.1}, "rev-vdW-DF2 against r²SCAN+rVV10": {"on_each_member's_sign": {"agree": 2, "disagree": 0}, "on_each_pair's_order": {"agree": 1, "disagree": 0}, "mean_difference": -0.03, "mean_absolute_difference_as_percent_of_the_mean_size": 2.1, "mean_absolute_difference_in_changes_between_members_as_percent_of_their_mean_size": 5.8}, "CCSD(T) on a cluster against r²SCAN+rVV10": {"on_each_member's_sign": {"agree": 2, "disagree": 0}, "on_each_pair's_order": {"agree": 1, "disagree": 0}, "mean_difference": 0.295, "mean_absolute_difference_as_percent_of_the_mean_size": 20.8, "mean_absolute_difference_in_changes_between_members_as_percent_of_their_mean_size": 30.4}, "RPBE against r²SCAN+rVV10": {"on_each_member's_sign": {"agree": 2, "disagree": 0}, "on_each_pair's_order": {"agree": 1, "disagree": 0}, "mean_difference": 0.42, "mean_absolute_difference_as_percent_of_the_mean_size": 29.7, "mean_absolute_difference_in_changes_between_members_as_percent_of_their_mean_size": 2.9}, "ωB97M-V on a cluster against r²SCAN+rVV10": {"on_each_member's_sign": {"agree": 2, "disagree": 0}, "on_each_pair's_order": {"agree": 1, "disagree": 0}, "mean_difference": 0.18, "mean_absolute_difference_as_percent_of_the_mean_size": 12.7, "mean_absolute_difference_in_changes_between_members_as_percent_of_their_mean_size": 34.8}}}, {"quantity": "the adsorption energy, in eV", "methods_and_checks": ["Plane-wave PAW DFT on slabs in VASP 6.6.1, with no zero-point terms. A learned potential proposed the structures, r²SCAN+rVV10 converged them, and any other method is a single point on those. Where 17 saddles from the same search were set against experiments, mostly for small molecules on silicon and metals, r²SCAN+rVV10's energy from the gas was off by 0.38 eV on average (70% of their mean size), and too low in 16. Against seven measured activation energies of eliminations from silanes, halodisilanes and germanes in the gas, r²SCAN+rVV10 with zero-point terms was off by 0.18 eV on average (8%), and missed our mark on the changes between like reactions (0.28 eV off, or about 100% of their mean size). On those molecules ωB97M-V (7%) and CCSD(T) (5%) met our marks. The highest step of one atom's removal didn't predict the measured activation energies of eight whole etches of Si and SiO₂, and missed our mark. Three of those, all by halogens or their atoms, had a stage for which no path to a stable product was found, and the other five were off by 0.8 eV on average (about 80%). These checks, and any counts of repeated searches, are from calculations in our DFT code, another code. The quickest 26 of 28 steps that were searched afresh in both codes had the same sort of outcome, though in one a search found only a part of the path. Their r²SCAN+rVV10 barriers and other energies differed by a mean 0.018 eV (under 2%), and by at most 0.05 eV but for two reaction energies (0.13 and 0.28 eV), whose searches probably found different products. The other 2 weren't compared. RPBE has no dispersion term, so can put a state that dispersion binds, as it does a large adsorbed molecule, far too high. The methods' agreement is therefore also counted without it. A value “on a cluster” is a hybrid's on the slab, corrected to the named method on a cluster that is cut from it, and so isn't independent of that hybrid's."], "members": [{"member": "to *Si (a back bond)", "r²SCAN+rVV10": -0.4, "CCSD(T) on a cluster": -0.33, "HSE06-D3(BJ)": -0.37, "rev-vdW-DF2": -0.38, "RPBE": -0.15, "ωB97M-V on a cluster": -0.34}, {"member": "to *SiH (a chain bond)", "r²SCAN+rVV10": -0.37, "CCSD(T) on a cluster": -0.31, "HSE06-D3(BJ)": -0.34, "rev-vdW-DF2": -0.34, "RPBE": -0.12, "ωB97M-V on a cluster": -0.33}], "agreement": {"margin": 0.03, "all methods but CCSD(T) on a cluster and RPBE and ωB97M-V on a cluster": {"on_each_member's_sign": {"agree": 2, "disagree": 0}, "on_each_pair's_order": {"agree": 0, "disagree": 0, "too_close_to_tell": 1}}, "all methods": {"on_each_member's_sign": {"agree": 2, "disagree": 0}, "on_each_pair's_order": {"agree": 0, "disagree": 0, "too_close_to_tell": 1}}, "HSE06-D3(BJ) against r²SCAN+rVV10": {"on_each_member's_sign": {"agree": 2, "disagree": 0}, "on_each_pair's_order": {"agree": 0, "disagree": 0, "too_close_to_tell": 1}, "mean_difference": 0.03, "mean_absolute_difference_as_percent_of_the_mean_size": 7.8, "mean_absolute_difference_in_changes_between_members_as_percent_of_their_mean_size": 0.0}, "rev-vdW-DF2 against r²SCAN+rVV10": {"on_each_member's_sign": {"agree": 2, "disagree": 0}, "on_each_pair's_order": {"agree": 0, "disagree": 0, "too_close_to_tell": 1}, "mean_difference": 0.025, "mean_absolute_difference_as_percent_of_the_mean_size": 6.5, "mean_absolute_difference_in_changes_between_members_as_percent_of_their_mean_size": 33.3}, "CCSD(T) on a cluster against r²SCAN+rVV10": {"on_each_member's_sign": {"agree": 2, "disagree": 0}, "on_each_pair's_order": {"agree": 0, "disagree": 0, "too_close_to_tell": 1}, "mean_difference": 0.065, "mean_absolute_difference_as_percent_of_the_mean_size": 16.9, "mean_absolute_difference_in_changes_between_members_as_percent_of_their_mean_size": 33.3}, "RPBE against r²SCAN+rVV10": {"on_each_member's_sign": {"agree": 2, "disagree": 0}, "on_each_pair's_order": {"agree": 0, "disagree": 0, "too_close_to_tell": 1}, "mean_difference": 0.25, "mean_absolute_difference_as_percent_of_the_mean_size": 64.9, "mean_absolute_difference_in_changes_between_members_as_percent_of_their_mean_size": 0.0}, "ωB97M-V on a cluster against r²SCAN+rVV10": {"on_each_member's_sign": {"agree": 2, "disagree": 0}, "on_each_pair's_order": {"agree": 0, "disagree": 0, "too_close_to_tell": 1}, "mean_difference": 0.05, "mean_absolute_difference_as_percent_of_the_mean_size": 13.0, "mean_absolute_difference_in_changes_between_members_as_percent_of_their_mean_size": 66.7}}}, {"quantity": "the reaction energy, in eV", "methods_and_checks": ["Plane-wave PAW DFT on slabs in VASP 6.6.1, with no zero-point terms. A learned potential proposed the structures, r²SCAN+rVV10 converged them, and any other method is a single point on those. Where 17 saddles from the same search were set against experiments, mostly for small molecules on silicon and metals, r²SCAN+rVV10's energy from the gas was off by 0.38 eV on average (70% of their mean size), and too low in 16. Against seven measured activation energies of eliminations from silanes, halodisilanes and germanes in the gas, r²SCAN+rVV10 with zero-point terms was off by 0.18 eV on average (8%), and missed our mark on the changes between like reactions (0.28 eV off, or about 100% of their mean size). On those molecules ωB97M-V (7%) and CCSD(T) (5%) met our marks. The highest step of one atom's removal didn't predict the measured activation energies of eight whole etches of Si and SiO₂, and missed our mark. Three of those, all by halogens or their atoms, had a stage for which no path to a stable product was found, and the other five were off by 0.8 eV on average (about 80%). These checks, and any counts of repeated searches, are from calculations in our DFT code, another code. The quickest 26 of 28 steps that were searched afresh in both codes had the same sort of outcome, though in one a search found only a part of the path. Their r²SCAN+rVV10 barriers and other energies differed by a mean 0.018 eV (under 2%), and by at most 0.05 eV but for two reaction energies (0.13 and 0.28 eV), whose searches probably found different products. The other 2 weren't compared. RPBE has no dispersion term, so can put a state that dispersion binds, as it does a large adsorbed molecule, far too high. The methods' agreement is therefore also counted without it. A value “on a cluster” is a hybrid's on the slab, corrected to the named method on a cluster that is cut from it, and so isn't independent of that hybrid's."], "members": [{"member": "to *Si (a back bond)", "r²SCAN+rVV10": -0.53, "CCSD(T) on a cluster": -0.46, "HSE06-D3(BJ)": -0.33, "rev-vdW-DF2": -0.44, "RPBE": -0.15, "ωB97M-V on a cluster": -0.54}, {"member": "to *SiH (a chain bond)", "note": "It's to the lowest product found. The path's own is +0.22 eV in r²SCAN+rVV10.", "r²SCAN+rVV10": 0.1, "HSE06-D3(BJ)": 0.23, "rev-vdW-DF2": 0.21, "RPBE": 0.83}], "agreement": {"margin": 0.03, "all methods but CCSD(T) on a cluster and RPBE and ωB97M-V on a cluster": {"on_each_member's_sign": {"agree": 2, "disagree": 0}, "on_each_pair's_order": {"agree": 1, "disagree": 0}}, "all methods": {"on_each_member's_sign": {"agree": 2, "disagree": 0}, "on_each_pair's_order": {"agree": 1, "disagree": 0}}, "HSE06-D3(BJ) against r²SCAN+rVV10": {"on_each_member's_sign": {"agree": 2, "disagree": 0}, "on_each_pair's_order": {"agree": 1, "disagree": 0}, "mean_difference": 0.165, "mean_absolute_difference_as_percent_of_the_mean_size": 52.4, "mean_absolute_difference_in_changes_between_members_as_percent_of_their_mean_size": 11.1}, "rev-vdW-DF2 against r²SCAN+rVV10": {"on_each_member's_sign": {"agree": 2, "disagree": 0}, "on_each_pair's_order": {"agree": 1, "disagree": 0}, "mean_difference": 0.1, "mean_absolute_difference_as_percent_of_the_mean_size": 31.7, "mean_absolute_difference_in_changes_between_members_as_percent_of_their_mean_size": 3.2}, "RPBE against r²SCAN+rVV10": {"on_each_member's_sign": {"agree": 2, "disagree": 0}, "on_each_pair's_order": {"agree": 1, "disagree": 0}, "mean_difference": 0.555, "mean_absolute_difference_as_percent_of_the_mean_size": 176.2, "mean_absolute_difference_in_changes_between_members_as_percent_of_their_mean_size": 55.6}}}]}